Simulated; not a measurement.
{"formula": "Y3Pt", "space_group": "Cmcm", "property": "plasma frequency and Fermi velocity", "method": {"name": "r²SCAN", "program": "The DFT code and BoltzTraP2 26.3.1", "known_error": "In our tests on 28 metals, its plasma frequencies missed the measured ones by 13% in the median and were mostly too high, most of all in the magnets Fe and FeSn, at 1.7 and 2.6 times the measured."}, "notes": ["BoltzTraP2 interpolated the bands from 1120 irreducible k-points. The sums over the Fermi surface are at 300 K, without spin–orbit coupling. The plasma frequency is Drude's, unscreened. All electrons are taken to have one mean free path λ, which isn't calculated. Correlations that make electrons heavier are left out.", "These are the figures of the magnetic order that is given, and can change much with that order.", "The remaining notes are on the crystal's structure and ground state.", "r²SCAN can give a metal moments that are too large, or that the real one lacks, and can choose the wrong order."], "caution": "The crystal's structure or ground state is in some doubt; see the notes after the results.", "structure": {"cell": {"a": 3.746, "b": 12.435, "c": 9.621}, "sites": [["Y", "4c", 0, 0.0759, 0.25], ["Y", "8f", 0, 0.3603, 0.0669], ["Pt", "4c", 0, 0.7551, 0.25]], "relaxed_in": "r²SCAN", "starting_structure": "a calculated one from the Alexandria database"}, "values": {"plasma_frequency_eV": 2.18, "rms_fermi_velocity_1e5_m_per_s": 2.2, "resistivity_times_mean_free_path_1e-16_ohm_m2": 25.0, "lowest_plasma_frequency_eV": 1.5, "highest_plasma_frequency_eV": 2.6, "resistivity_times_mean_free_path_along_best_axis_1e-16_ohm_m2": 19.2, "resistivity_times_mean_free_path_along_worst_axis_1e-16_ohm_m2": 46.1, "spin_polarisation_of_current_percent": -1}, "ground_state": {"method": "r²SCAN", "program": "dft", "energy_above_hull_meV_per_atom": 37, "magnetic_order": "ferromagnetic", "kind_of_order_is_decided_in_this_method": false}, "notes_on_the_results": {"notes": ["The plasma frequency is 2.60 eV along a, 2.30 along c and 1.50 along b, with a root mean square of 2.18.", "The resistivity times λ is 19.2 × 10⁻¹⁶ Ω m² along a, 21.7 along c and 46.1 along b, with a harmonic mean of 25.0.", "The mean plasma frequency is 1.54 eV for the majority spin and 1.55 eV for the minority spin, which add in squares. In these sums the two spins have 0.65 and 0.40 states per eV and atom, with root-mean-square velocities of 1.97 and 2.55 × 10⁵ m/s. With one relaxation time, the current's spin polarisation is 1%, in favour of the minority spin.", "The remaining notes are on the crystal's structure and ground state.", "The crystal lies 37 meV per atom above another structure of this formula, one from the Materials Project in space group Pnma.", "The magnetic order is undecided, since the lowest states are too close to rank with confidence."]}, "run_times": {"this_property": ["r²SCAN single point with band energies, 8 runs (8 atoms, 432 k-points, spin-polarised): from 28 s (bands at 88 k-points) to 43 s (bands at 460 k-points) on 16 vCPUs, summing to 4.6 min.", "BoltzTraP2, band interpolation and Boltzmann transport, 4 runs (8 atoms, 16 bands): from 4 s (88 irreducible k-points) to 11 s (1,120 irreducible k-points) on 4 vCPUs (AMD EPYC), summing to 25 s.", "Together these used 76 vCPU-minutes."]}}